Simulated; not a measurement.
{"series": "XPS lines: the O vacancy in a stack of monoclinic HfO₂(001) on amorphous SiO₂, by its depth at interface 1, monoclinic HfO₂(001) under amorphous SiO₂", "what_changes": "its depth. The atom with the hole differs too, as each member says", "about": "These values are gathered from the members' own records, and the series may have further members that aren't given here. A pair of members is compared in the methods that have both. The methods disagree on it if two put it in opposite orders, each by more than any stated margin, and it's otherwise too close to tell if one is within that margin. Signs are counted likewise. A percentage is null where the mean size is within the margin. Agreement between methods doesn't show that they're right.", "quantities": [{"quantity": "the change that the defect makes in an atom's Hf 4f binding energy, in eV, with the defect in charge −2", "methods_and_checks": ["XPS binding energies by ΔSCF in VASP 6.6.1, with plane waves to 420 eV and PAW potentials, in the screened hybrid HSE06, the meta-GGA r²SCAN and the GGA PBEsol, each self-consistent. A binding energy is the total energy with one core electron taken from one atom, less the ground state's, with the atoms held. The valence electrons relax about the hole. The hole is spherical and has no spin, and the other core electrons are frozen, so there are no multiplets, spin–orbit splittings, satellites or widths. The structures were relaxed beforehand in our DFT code's HSE06. The runs have the one k-point (¼, ¼, ¼). The electron leaves the cell, and the hole's periodic images are removed by this study's own solution of Komsa and Pasquarello's model, with the layers' calculated optical permittivities. That leaves a lone hole at its nearest interface, with the thick layer on each side going on for ever, and with any layer of under 8.5 Å between them as it is. No layer has free carriers. The defect has the lowest form that a search found near its site, from starts that were built by rule or proposed by learned potentials. It's named as it was built, and its bonds show what it became. Only a few of the added and near atoms have a hole. Most near ones were picked for a bond to an added atom or for the largest change of their potential in our DFT code, so they aren't typical. Each charge has the spin that a search for lower electronic states found in our DFT code, and keeps it with the hole. Of the charges that stayed at the defect, those given are up to three that HSE06 has lowest as the Fermi level crosses the gap of monoclinic HfO₂, with the one at its top, and the neutral one of a bare O vacancy. None under −4 was tried, and those over +4 only for some impurities and added protons. The defect's own images are removed by that model too, with static permittivities, and its cell is lined up with the clean stack at the far atoms. Each binding energy is calculated as a difference from the same line in a gas. A shift uses no measured value. The valence edge of monoclinic HfO₂ is its bulk's, at the layer's middle in the clean stack, in each functional's own bands, and a crystal's includes spin–orbit coupling. Its distance from this cell's last filled level is our DFT code's, with r²SCAN's for PBEsol. A measurement from the Fermi level is higher by that level's height over the edge. Against measurements, this study's HSE06 values (r²SCAN's at metals) were off on average by 0.32 eV (28.4%) in 55 shifts of atoms at interfaces or defects (with the right sign in 50 of the 51 of 0.3 eV or more), 0.33 eV (12.1%) in 16 shifts between layers (with the right sign in 16 of the 16 of 0.3 eV or more) and 0.42 eV (42% of a typical shift of 1 eV) in 38 lines counted from another element's or from a metal's Fermi level. Our marks are 25% with nine right signs in ten for each of the first two groups, and 0.5 eV for the third. By those, the first misses. Without GeO₂'s values, whose miss led us to change Ge's PAW file, the first group was 0.29 eV (26.6%) off, and the first misses. 49 more measured values have no calculated one. A measured peak's assignment to a bonding is itself often inferred, and some were measured on another shell, as Ga's and Ge's 3d. As a test of the frozen core, HSE06's shifts between gas molecules were set against all-electron ΔSCF in PySCF: Hf 4f was, on average over 3 shifts, 0.29 eV (21%) too large. Each value is one atom's, in one small model, and atoms of one bonding differ by a few tenths of an eV in a glass. The core is frozen but for the hole."], "members": [{"member": "a vacancy of O (built at O52), 5.9 Å into the monoclinic HfO₂ from interface 1: Hf23, 1.8 Å from the defect's centre, with bonds to six O and one Hf", "HSE06": -2.12, "r²SCAN": -1.94, "PBEsol": -1.59}, {"member": "a vacancy of O (built at O97), 3.4 Å into the monoclinic HfO₂ from interface 1: Hf44, 2.1 Å from the defect's centre, with bonds to six O", "HSE06": -2.09, "r²SCAN": -1.96, "PBEsol": -1.67}, {"member": "a vacancy of O (built at O97), 3.4 Å into the monoclinic HfO₂ from interface 1: Hf49, 3.1 Å from the defect's centre, with bonds to six O", "HSE06": -1.43, "r²SCAN": -1.36, "PBEsol": -1.15}, {"member": "a vacancy of O (built at O114), 2.5 Å into the monoclinic HfO₂ from interface 1: Hf33, 2.0 Å from the defect's centre, with bonds to six O", "HSE06": -2.38, "r²SCAN": -2.25, "PBEsol": -1.97}, {"member": "a vacancy of O (built at O114), 2.5 Å into the monoclinic HfO₂ from interface 1: Hf49, 1.8 Å from the defect's centre, with bonds to five O", "HSE06": -2.64, "r²SCAN": -2.48, "PBEsol": -2.15}], "agreement": {"margin": 0.1, "all methods": {"on_each_member's_sign": {"agree": 5, "disagree": 0}, "on_each_pair's_order": {"agree": 9, "disagree": 0, "too_close_to_tell": 1}}, "r²SCAN against HSE06": {"on_each_member's_sign": {"agree": 5, "disagree": 0}, "on_each_pair's_order": {"agree": 9, "disagree": 0, "too_close_to_tell": 1}, "mean_difference": 0.134, "mean_absolute_difference_as_percent_of_the_mean_size": 6.3, "mean_absolute_difference_in_changes_between_members_as_percent_of_their_mean_size": 9.2}, "PBEsol against HSE06": {"on_each_member's_sign": {"agree": 5, "disagree": 0}, "on_each_pair's_order": {"agree": 9, "disagree": 0, "too_close_to_tell": 1}, "mean_difference": 0.426, "mean_absolute_difference_as_percent_of_the_mean_size": 20.0, "mean_absolute_difference_in_changes_between_members_as_percent_of_their_mean_size": 21.4}}}, {"quantity": "the change that the defect makes in an atom's Hf 4f binding energy, in eV, with the defect in charge 0", "methods_and_checks": ["XPS binding energies by ΔSCF in VASP 6.6.1, with plane waves to 420 eV and PAW potentials, in the screened hybrid HSE06, the meta-GGA r²SCAN and the GGA PBEsol, each self-consistent. A binding energy is the total energy with one core electron taken from one atom, less the ground state's, with the atoms held. The valence electrons relax about the hole. The hole is spherical and has no spin, and the other core electrons are frozen, so there are no multiplets, spin–orbit splittings, satellites or widths. The structures were relaxed beforehand in our DFT code's HSE06. The runs have the one k-point (¼, ¼, ¼). The electron leaves the cell, and the hole's periodic images are removed by this study's own solution of Komsa and Pasquarello's model, with the layers' calculated optical permittivities. That leaves a lone hole at its nearest interface, with the thick layer on each side going on for ever, and with any layer of under 8.5 Å between them as it is. No layer has free carriers. The defect has the lowest form that a search found near its site, from starts that were built by rule or proposed by learned potentials. It's named as it was built, and its bonds show what it became. Only a few of the added and near atoms have a hole. Most near ones were picked for a bond to an added atom or for the largest change of their potential in our DFT code, so they aren't typical. Each charge has the spin that a search for lower electronic states found in our DFT code, and keeps it with the hole. Of the charges that stayed at the defect, those given are up to three that HSE06 has lowest as the Fermi level crosses the gap of monoclinic HfO₂, with the one at its top, and the neutral one of a bare O vacancy. None under −4 was tried, and those over +4 only for some impurities and added protons. The defect's own images are removed by that model too, with static permittivities, and its cell is lined up with the clean stack at the far atoms. Each binding energy is calculated as a difference from the same line in a gas. A shift uses no measured value. The valence edge of monoclinic HfO₂ is its bulk's, at the layer's middle in the clean stack, in each functional's own bands, and a crystal's includes spin–orbit coupling. Its distance from this cell's last filled level is our DFT code's, with r²SCAN's for PBEsol. A measurement from the Fermi level is higher by that level's height over the edge. Against measurements, this study's HSE06 values (r²SCAN's at metals) were off on average by 0.32 eV (28.4%) in 55 shifts of atoms at interfaces or defects (with the right sign in 50 of the 51 of 0.3 eV or more), 0.33 eV (12.1%) in 16 shifts between layers (with the right sign in 16 of the 16 of 0.3 eV or more) and 0.42 eV (42% of a typical shift of 1 eV) in 38 lines counted from another element's or from a metal's Fermi level. Our marks are 25% with nine right signs in ten for each of the first two groups, and 0.5 eV for the third. By those, the first misses. Without GeO₂'s values, whose miss led us to change Ge's PAW file, the first group was 0.29 eV (26.6%) off, and the first misses. 49 more measured values have no calculated one. A measured peak's assignment to a bonding is itself often inferred, and some were measured on another shell, as Ga's and Ge's 3d. As a test of the frozen core, HSE06's shifts between gas molecules were set against all-electron ΔSCF in PySCF: Hf 4f was, on average over 3 shifts, 0.29 eV (21%) too large. Each value is one atom's, in one small model, and atoms of one bonding differ by a few tenths of an eV in a glass. The core is frozen but for the hole."], "members": [{"member": "a vacancy of O (built at O52), 5.9 Å into the monoclinic HfO₂ from interface 1: Hf23, 2.0 Å from the defect's centre, with bonds to six O", "HSE06": -0.51, "r²SCAN": -0.49, "PBEsol": -0.37}, {"member": "a vacancy of O (built at O97), 3.4 Å into the monoclinic HfO₂ from interface 1: Hf44, 2.1 Å from the defect's centre, with bonds to six O", "HSE06": -0.87, "r²SCAN": -0.84, "PBEsol": -0.73}, {"member": "a vacancy of O (built at O97), 3.4 Å into the monoclinic HfO₂ from interface 1: Hf49, 3.4 Å from the defect's centre, with bonds to six O", "HSE06": -0.16, "r²SCAN": -0.19, "PBEsol": -0.2}, {"member": "a vacancy of O (built at O114), 2.5 Å into the monoclinic HfO₂ from interface 1: Hf33, 2.2 Å from the defect's centre, with bonds to six O", "HSE06": -0.62, "r²SCAN": -0.62, "PBEsol": -0.53}, {"member": "a vacancy of O (built at O114), 2.5 Å into the monoclinic HfO₂ from interface 1: Hf49, 2.0 Å from the defect's centre, with bonds to five O", "HSE06": -0.68, "r²SCAN": -0.65, "PBEsol": -0.52}, {"member": "a vacancy of O (built at O129), 1.5 Å into the monoclinic HfO₂ from interface 1: Hf43, 2.0 Å from the defect's centre, with bonds to six O", "HSE06": -0.55, "r²SCAN": -0.51, "PBEsol": -0.36}, {"member": "a vacancy of O (built at O191), 0.7 Å into the monoclinic HfO₂ from interface 1: Hf44, 1.7 Å from the defect's centre, with bonds to six O and one Hf", "HSE06": -0.56, "r²SCAN": -0.55, "PBEsol": -0.37}, {"member": "a vacancy of O (built at O191), 0.7 Å into the monoclinic HfO₂ from interface 1: Hf49, 1.7 Å from the defect's centre, with bonds to five O and one Hf", "HSE06": -0.59, "r²SCAN": -0.58, "PBEsol": -0.41}, {"member": "a vacancy of O (built at O227), 0.2 Å into the monoclinic HfO₂ from interface 1: Hf41, 2.5 Å from the defect's centre, with bonds to six O", "HSE06": -0.35, "r²SCAN": -0.34, "PBEsol": -0.32}, {"member": "a vacancy of O (built at O266), 0.6 Å into the amorphous SiO₂ from interface 1: Hf50, 1.9 Å from the defect's centre, with bonds to six O and one Si", "HSE06": -0.09, "r²SCAN": -0.09, "PBEsol": -0.02}], "agreement": {"margin": 0.1, "all methods": {"on_each_member's_sign": {"agree": 9, "disagree": 0, "too_close_to_tell": 1}, "on_each_pair's_order": {"agree": 28, "disagree": 0, "too_close_to_tell": 17}}, "r²SCAN against HSE06": {"on_each_member's_sign": {"agree": 9, "disagree": 0, "too_close_to_tell": 1}, "on_each_pair's_order": {"agree": 32, "disagree": 0, "too_close_to_tell": 13}, "mean_difference": 0.012, "mean_absolute_difference_as_percent_of_the_mean_size": 3.6, "mean_absolute_difference_in_changes_between_members_as_percent_of_their_mean_size": 8.3}, "PBEsol against HSE06": {"on_each_member's_sign": {"agree": 9, "disagree": 0, "too_close_to_tell": 1}, "on_each_pair's_order": {"agree": 29, "disagree": 0, "too_close_to_tell": 16}, "mean_difference": 0.115, "mean_absolute_difference_as_percent_of_the_mean_size": 24.7, "mean_absolute_difference_in_changes_between_members_as_percent_of_their_mean_size": 32.2}}}, {"quantity": "the change that the defect makes in an atom's Hf 4f binding energy, in eV, with the defect in charge +1", "methods_and_checks": ["XPS binding energies by ΔSCF in VASP 6.6.1, with plane waves to 420 eV and PAW potentials, in the screened hybrid HSE06, the meta-GGA r²SCAN and the GGA PBEsol, each self-consistent. A binding energy is the total energy with one core electron taken from one atom, less the ground state's, with the atoms held. The valence electrons relax about the hole. The hole is spherical and has no spin, and the other core electrons are frozen, so there are no multiplets, spin–orbit splittings, satellites or widths. The structures were relaxed beforehand in our DFT code's HSE06. The runs have the one k-point (¼, ¼, ¼). The electron leaves the cell, and the hole's periodic images are removed by this study's own solution of Komsa and Pasquarello's model, with the layers' calculated optical permittivities. That leaves a lone hole at its nearest interface, with the thick layer on each side going on for ever, and with any layer of under 8.5 Å between them as it is. No layer has free carriers. The defect has the lowest form that a search found near its site, from starts that were built by rule or proposed by learned potentials. It's named as it was built, and its bonds show what it became. Only a few of the added and near atoms have a hole. Most near ones were picked for a bond to an added atom or for the largest change of their potential in our DFT code, so they aren't typical. Each charge has the spin that a search for lower electronic states found in our DFT code, and keeps it with the hole. Of the charges that stayed at the defect, those given are up to three that HSE06 has lowest as the Fermi level crosses the gap of monoclinic HfO₂, with the one at its top, and the neutral one of a bare O vacancy. None under −4 was tried, and those over +4 only for some impurities and added protons. The defect's own images are removed by that model too, with static permittivities, and its cell is lined up with the clean stack at the far atoms. Each binding energy is calculated as a difference from the same line in a gas. A shift uses no measured value. The valence edge of monoclinic HfO₂ is its bulk's, at the layer's middle in the clean stack, in each functional's own bands, and a crystal's includes spin–orbit coupling. Its distance from this cell's last filled level is our DFT code's, with r²SCAN's for PBEsol. A measurement from the Fermi level is higher by that level's height over the edge. Against measurements, this study's HSE06 values (r²SCAN's at metals) were off on average by 0.32 eV (28.4%) in 55 shifts of atoms at interfaces or defects (with the right sign in 50 of the 51 of 0.3 eV or more), 0.33 eV (12.1%) in 16 shifts between layers (with the right sign in 16 of the 16 of 0.3 eV or more) and 0.42 eV (42% of a typical shift of 1 eV) in 38 lines counted from another element's or from a metal's Fermi level. Our marks are 25% with nine right signs in ten for each of the first two groups, and 0.5 eV for the third. By those, the first misses. Without GeO₂'s values, whose miss led us to change Ge's PAW file, the first group was 0.29 eV (26.6%) off, and the first misses. 49 more measured values have no calculated one. A measured peak's assignment to a bonding is itself often inferred, and some were measured on another shell, as Ga's and Ge's 3d. As a test of the frozen core, HSE06's shifts between gas molecules were set against all-electron ΔSCF in PySCF: Hf 4f was, on average over 3 shifts, 0.29 eV (21%) too large. Each value is one atom's, in one small model, and atoms of one bonding differ by a few tenths of an eV in a glass. The core is frozen but for the hole."], "members": [{"member": "a vacancy of O (built at O52), 5.9 Å into the monoclinic HfO₂ from interface 1: Hf23, 2.2 Å from the defect's centre, with bonds to six O", "note": "In HSE06, r²SCAN and PBEsol the hole on Hf23 in charge +1 moves the unpaired electrons among the defect's atoms, which is counted in its screening, though sudden photoemission need not do that.", "HSE06": 0.04, "r²SCAN": 0.03, "PBEsol": 0.07}, {"member": "a vacancy of O (built at O129), 1.5 Å into the monoclinic HfO₂ from interface 1: Hf43, 2.2 Å from the defect's centre, with bonds to six O", "HSE06": -0.01, "r²SCAN": 0.03, "PBEsol": 0.14}, {"member": "a vacancy of O (built at O191), 0.7 Å into the monoclinic HfO₂ from interface 1: Hf44, 1.9 Å from the defect's centre, with bonds to six O", "note": "In HSE06 and r²SCAN the hole on Hf44 in charge +1 moves the unpaired electrons among the defect's atoms, which is counted in its screening, though sudden photoemission need not do that.", "HSE06": 0.4, "r²SCAN": 0.39, "PBEsol": 0.45}, {"member": "a vacancy of O (built at O191), 0.7 Å into the monoclinic HfO₂ from interface 1: Hf49, 1.9 Å from the defect's centre, with bonds to five O", "HSE06": 0.24, "r²SCAN": 0.25, "PBEsol": 0.33}], "agreement": {"margin": 0.1, "all methods": {"on_each_member's_sign": {"agree": 2, "disagree": 0, "too_close_to_tell": 2}, "on_each_pair's_order": {"agree": 5, "disagree": 0, "too_close_to_tell": 1}}, "r²SCAN against HSE06": {"on_each_member's_sign": {"agree": 2, "disagree": 0, "too_close_to_tell": 2}, "on_each_pair's_order": {"agree": 5, "disagree": 0, "too_close_to_tell": 1}, "mean_difference": 0.0075, "mean_absolute_difference_as_percent_of_the_mean_size": 10.1, "mean_absolute_difference_in_changes_between_members_as_percent_of_their_mean_size": 11.9}, "PBEsol against HSE06": {"on_each_member's_sign": {"agree": 2, "disagree": 0, "too_close_to_tell": 2}, "on_each_pair's_order": {"agree": 5, "disagree": 0, "too_close_to_tell": 1}, "mean_difference": 0.08, "mean_absolute_difference_as_percent_of_the_mean_size": 46.4, "mean_absolute_difference_in_changes_between_members_as_percent_of_their_mean_size": 28.0}}}, {"quantity": "the change that the defect makes in an atom's Hf 4f binding energy, in eV, with the defect in charge +2", "methods_and_checks": ["XPS binding energies by ΔSCF in VASP 6.6.1, with plane waves to 420 eV and PAW potentials, in the screened hybrid HSE06, the meta-GGA r²SCAN and the GGA PBEsol, each self-consistent. A binding energy is the total energy with one core electron taken from one atom, less the ground state's, with the atoms held. The valence electrons relax about the hole. The hole is spherical and has no spin, and the other core electrons are frozen, so there are no multiplets, spin–orbit splittings, satellites or widths. The structures were relaxed beforehand in our DFT code's HSE06. The runs have the one k-point (¼, ¼, ¼). The electron leaves the cell, and the hole's periodic images are removed by this study's own solution of Komsa and Pasquarello's model, with the layers' calculated optical permittivities. That leaves a lone hole at its nearest interface, with the thick layer on each side going on for ever, and with any layer of under 8.5 Å between them as it is. No layer has free carriers. The defect has the lowest form that a search found near its site, from starts that were built by rule or proposed by learned potentials. It's named as it was built, and its bonds show what it became. Only a few of the added and near atoms have a hole. Most near ones were picked for a bond to an added atom or for the largest change of their potential in our DFT code, so they aren't typical. Each charge has the spin that a search for lower electronic states found in our DFT code, and keeps it with the hole. Of the charges that stayed at the defect, those given are up to three that HSE06 has lowest as the Fermi level crosses the gap of monoclinic HfO₂, with the one at its top, and the neutral one of a bare O vacancy. None under −4 was tried, and those over +4 only for some impurities and added protons. The defect's own images are removed by that model too, with static permittivities, and its cell is lined up with the clean stack at the far atoms. Each binding energy is calculated as a difference from the same line in a gas. A shift uses no measured value. The valence edge of monoclinic HfO₂ is its bulk's, at the layer's middle in the clean stack, in each functional's own bands, and a crystal's includes spin–orbit coupling. Its distance from this cell's last filled level is our DFT code's, with r²SCAN's for PBEsol. A measurement from the Fermi level is higher by that level's height over the edge. Against measurements, this study's HSE06 values (r²SCAN's at metals) were off on average by 0.32 eV (28.4%) in 55 shifts of atoms at interfaces or defects (with the right sign in 50 of the 51 of 0.3 eV or more), 0.33 eV (12.1%) in 16 shifts between layers (with the right sign in 16 of the 16 of 0.3 eV or more) and 0.42 eV (42% of a typical shift of 1 eV) in 38 lines counted from another element's or from a metal's Fermi level. Our marks are 25% with nine right signs in ten for each of the first two groups, and 0.5 eV for the third. By those, the first misses. Without GeO₂'s values, whose miss led us to change Ge's PAW file, the first group was 0.29 eV (26.6%) off, and the first misses. 49 more measured values have no calculated one. A measured peak's assignment to a bonding is itself often inferred, and some were measured on another shell, as Ga's and Ge's 3d. As a test of the frozen core, HSE06's shifts between gas molecules were set against all-electron ΔSCF in PySCF: Hf 4f was, on average over 3 shifts, 0.29 eV (21%) too large. Each value is one atom's, in one small model, and atoms of one bonding differ by a few tenths of an eV in a glass. The core is frozen but for the hole."], "members": [{"member": "a vacancy of O (built at O52), 5.9 Å into the monoclinic HfO₂ from interface 1: Hf23, 2.3 Å from the defect's centre, with bonds to six O", "HSE06": 0.51, "r²SCAN": 0.48, "PBEsol": 0.43}, {"member": "a vacancy of O (built at O97), 3.4 Å into the monoclinic HfO₂ from interface 1: Hf44, 2.1 Å from the defect's centre, with bonds to six O", "note": "With the defect in charge +2, the defect has rebonded, and left the site at which it was built; O191 lies 2.5 Å from its own site in the clean stack; O191 has moved onto the site of O97.", "HSE06": 1.18, "r²SCAN": 1.12, "PBEsol": 1.04}, {"member": "a vacancy of O (built at O97), 3.4 Å into the monoclinic HfO₂ from interface 1: Hf49, 3.6 Å from the defect's centre, with bonds to five O", "note": "With the defect in charge +2, the defect has rebonded, and left the site at which it was built; O191 lies 2.5 Å from its own site in the clean stack; O191 has moved onto the site of O97.", "HSE06": 1.25, "r²SCAN": 1.19, "PBEsol": 1.12}, {"member": "a vacancy of O (built at O114), 2.5 Å into the monoclinic HfO₂ from interface 1: Hf33, 2.3 Å from the defect's centre, with bonds to six O", "HSE06": 0.32, "r²SCAN": 0.3, "PBEsol": 0.27}, {"member": "a vacancy of O (built at O114), 2.5 Å into the monoclinic HfO₂ from interface 1: Hf49, 2.4 Å from the defect's centre, with bonds to six O", "HSE06": 0.85, "r²SCAN": 0.82, "PBEsol": 0.76}, {"member": "a vacancy of O (built at O129), 1.5 Å into the monoclinic HfO₂ from interface 1: Hf43, 2.3 Å from the defect's centre, with bonds to six O", "PBEsol": 0.8}, {"member": "a vacancy of O (built at O191), 0.7 Å into the monoclinic HfO₂ from interface 1: Hf44, 2.1 Å from the defect's centre, with bonds to six O", "HSE06": 1.25, "r²SCAN": 1.18, "PBEsol": 1.1}, {"member": "a vacancy of O (built at O191), 0.7 Å into the monoclinic HfO₂ from interface 1: Hf49, 2.2 Å from the defect's centre, with bonds to five O", "HSE06": 1.34, "r²SCAN": 1.28, "PBEsol": 1.21}, {"member": "a vacancy of O (built at O227), 0.2 Å into the monoclinic HfO₂ from interface 1: Hf41, 2.5 Å from the defect's centre, with bonds to seven O", "note": "With the defect in charge +2, the defect has rebonded, and left the site at which it was built; O265 lies 2.1 Å from its own site in the clean stack; O145 lies 3.0 Å from its own site in the clean stack; 7 bonds beyond the defect's own atoms have formed or broken, so the changes include a rearrangement of the stack; in a cell of twice the area, where it may have relaxed to another form, the potential at these atoms differs by up to 0.31 eV in our DFT code's HSE06.", "HSE06": 0.75, "r²SCAN": 0.72, "PBEsol": 0.66}, {"member": "a vacancy of O (built at O266), 0.6 Å into the amorphous SiO₂ from interface 1: Hf50, 2.1 Å from the defect's centre, with bonds to six O", "HSE06": 0.96, "r²SCAN": 0.92, "PBEsol": 0.87}]}, {"quantity": "the change that the defect makes in an atom's O 1s binding energy, in eV, with the defect in charge +2", "methods_and_checks": ["XPS binding energies by ΔSCF in VASP 6.6.1, with plane waves to 420 eV and PAW potentials, in the screened hybrid HSE06, the meta-GGA r²SCAN and the GGA PBEsol, each self-consistent. A binding energy is the total energy with one core electron taken from one atom, less the ground state's, with the atoms held. The valence electrons relax about the hole. The hole is spherical and has no spin, and the other core electrons are frozen, so there are no multiplets, spin–orbit splittings, satellites or widths. The structures were relaxed beforehand in our DFT code's HSE06. The runs have the one k-point (¼, ¼, ¼). The electron leaves the cell, and the hole's periodic images are removed by this study's own solution of Komsa and Pasquarello's model, with the layers' calculated optical permittivities. That leaves a lone hole at its nearest interface, with the thick layer on each side going on for ever, and with any layer of under 8.5 Å between them as it is. No layer has free carriers. The defect has the lowest form that a search found near its site, from starts that were built by rule or proposed by learned potentials. It's named as it was built, and its bonds show what it became. Only a few of the added and near atoms have a hole. Most near ones were picked for a bond to an added atom or for the largest change of their potential in our DFT code, so they aren't typical. Each charge has the spin that a search for lower electronic states found in our DFT code, and keeps it with the hole. Of the charges that stayed at the defect, those given are up to three that HSE06 has lowest as the Fermi level crosses the gap of monoclinic HfO₂, with the one at its top, and the neutral one of a bare O vacancy. None under −4 was tried, and those over +4 only for some impurities and added protons. The defect's own images are removed by that model too, with static permittivities, and its cell is lined up with the clean stack at the far atoms. Each binding energy is calculated as a difference from the same line in a gas, and put on an absolute scale by the measured O 1s at 539.9 eV in H₂O (as given in Huang, J. Chem. Theory Comput., 20, 7990, 2024). A shift uses no measured value. The valence edge of monoclinic HfO₂ is its bulk's, at the layer's middle in the clean stack, in each functional's own bands, and a crystal's includes spin–orbit coupling. Its distance from this cell's last filled level is our DFT code's, with r²SCAN's for PBEsol. A measurement from the Fermi level is higher by that level's height over the edge. Against measurements, this study's HSE06 values (r²SCAN's at metals) were off on average by 0.32 eV (28.4%) in 55 shifts of atoms at interfaces or defects (with the right sign in 50 of the 51 of 0.3 eV or more), 0.33 eV (12.1%) in 16 shifts between layers (with the right sign in 16 of the 16 of 0.3 eV or more) and 0.42 eV (42% of a typical shift of 1 eV) in 38 lines counted from another element's or from a metal's Fermi level. Our marks are 25% with nine right signs in ten for each of the first two groups, and 0.5 eV for the third. By those, the first misses. Without GeO₂'s values, whose miss led us to change Ge's PAW file, the first group was 0.29 eV (26.6%) off, and the first misses. 49 more measured values have no calculated one. A measured peak's assignment to a bonding is itself often inferred, and some were measured on another shell, as Ga's and Ge's 3d. Of the shifts in the first two groups, O's 12 were 0.50 eV (32.1%) off. As a test of the frozen core, HSE06's shifts between gas molecules were set against all-electron ΔSCF in PySCF: O 1s was, on average over 15 shifts, 0.02 eV (1%) off. Each value is one atom's, in one small model, and atoms of one bonding differ by a few tenths of an eV in a glass. The core is frozen but for the hole."], "members": [{"member": "a vacancy of O (built at O52), 5.9 Å into the monoclinic HfO₂ from interface 1: O79, 2.1 Å from the defect's centre, with bonds to four Hf", "HSE06": 0.84, "r²SCAN": 0.82, "PBEsol": 0.72}, {"member": "a vacancy of O (built at O97), 3.4 Å into the monoclinic HfO₂ from interface 1: O118, 2.6 Å from the defect's centre, with bonds to four Hf", "note": "With the defect in charge +2, the defect has rebonded, and left the site at which it was built; O191 lies 2.5 Å from its own site in the clean stack; O191 has moved onto the site of O97.", "HSE06": 0.56, "r²SCAN": 0.53, "PBEsol": 0.49}, {"member": "a vacancy of O (built at O97), 3.4 Å into the monoclinic HfO₂ from interface 1: O191, 0.3 Å from the defect's centre, with bonds to three Hf", "note": "With the defect in charge +2, the defect has rebonded, and left the site at which it was built; O191 lies 2.5 Å from its own site in the clean stack; O191 has moved onto the site of O97.", "HSE06": 1.41, "r²SCAN": 1.34, "PBEsol": 1.25}, {"member": "a vacancy of O (built at O114), 2.5 Å into the monoclinic HfO₂ from interface 1: O146, 5.0 Å from the defect's centre, with bonds to two Si and one Hf", "r²SCAN": 0.89, "PBEsol": 0.83}, {"member": "a vacancy of O (built at O114), 2.5 Å into the monoclinic HfO₂ from interface 1: O92, 2.2 Å from the defect's centre, with bonds to three Hf", "HSE06": 0.95, "r²SCAN": 0.92, "PBEsol": 0.84}, {"member": "a vacancy of O (built at O129), 1.5 Å into the monoclinic HfO₂ from interface 1: O105, 1.9 Å from the defect's centre, with bonds to four Hf", "PBEsol": 0.9}, {"member": "a vacancy of O (built at O191), 0.7 Å into the monoclinic HfO₂ from interface 1: O149, 2.1 Å from the defect's centre, with bonds to two Hf and one Si", "HSE06": 1.39, "r²SCAN": 1.36, "PBEsol": 1.24}, {"member": "a vacancy of O (built at O227), 0.2 Å into the monoclinic HfO₂ from interface 1: O145, 1.3 Å from the defect's centre, with bonds to one Hf and one Si", "note": "With the defect in charge +2, the defect has rebonded, and left the site at which it was built; O265 lies 2.1 Å from its own site in the clean stack; O145 lies 3.0 Å from its own site in the clean stack; 7 bonds beyond the defect's own atoms have formed or broken, so the changes include a rearrangement of the stack; in a cell of twice the area, where it may have relaxed to another form, the potential at these atoms differs by up to 0.31 eV in our DFT code's HSE06. Going by the potential at this atom in our DFT code's HSE06, a cell of twice the area would add -0.31 eV to its line.", "HSE06": 0.24, "r²SCAN": 0.28, "PBEsol": 0.23}, {"member": "a vacancy of O (built at O227), 0.2 Å into the monoclinic HfO₂ from interface 1: O265, 1.7 Å from the defect's centre, with bonds to two Si and one Hf", "note": "With the defect in charge +2, the defect has rebonded, and left the site at which it was built; O265 lies 2.1 Å from its own site in the clean stack; O145 lies 3.0 Å from its own site in the clean stack; 7 bonds beyond the defect's own atoms have formed or broken, so the changes include a rearrangement of the stack; in a cell of twice the area, where it may have relaxed to another form, the potential at these atoms differs by up to 0.31 eV in our DFT code's HSE06. Going by the potential at this atom in our DFT code's HSE06, a cell of twice the area would add -0.10 eV to its line.", "HSE06": 1.98, "r²SCAN": 1.97, "PBEsol": 1.86}, {"member": "a vacancy of O (built at O266), 0.6 Å into the amorphous SiO₂ from interface 1: O245, 4.2 Å from the defect's centre, with bonds to two Si and one Hf", "HSE06": 2.47, "r²SCAN": 2.44, "PBEsol": 2.29}, {"member": "a vacancy of O (built at O211), 2.0 Å into the amorphous SiO₂ from interface 1: O196, 4.9 Å from the defect's centre, with bonds to three Si", "note": "With the defect in charge +2, Si163 lies 1.6 Å from its own site in the clean stack.", "HSE06": 3.11, "r²SCAN": 3.06, "PBEsol": 2.91}, {"member": "a vacancy of O (built at O218), 3.4 Å into the amorphous SiO₂ from interface 1: O197, 5.3 Å from the defect's centre, with bonds to three Si", "note": "With the defect in charge +2, Si151 lies 1.9 Å from its own site in the clean stack.", "HSE06": 2.95, "r²SCAN": 2.89, "PBEsol": 2.73}, {"member": "a vacancy of O (built at O259), 4.9 Å into the amorphous SiO₂ from interface 1: O201, 2.4 Å from the defect's centre, with bonds to two Si", "HSE06": 2.92, "r²SCAN": 2.87}, {"member": "a vacancy of O (built at O257), 6.2 Å into the amorphous SiO₂ from interface 1: O150, 3.9 Å from the defect's centre, with bonds to three Si", "note": "With the defect in charge +2, 4 bonds beyond the defect's own atoms have formed or broken, so the changes include a rearrangement of the stack.", "HSE06": 2.83, "r²SCAN": 2.79, "PBEsol": 2.71}]}, {"quantity": "the change that the defect makes in an atom's O 1s binding energy, in eV, with the defect in charge +1", "methods_and_checks": ["XPS binding energies by ΔSCF in VASP 6.6.1, with plane waves to 420 eV and PAW potentials, in the screened hybrid HSE06, the meta-GGA r²SCAN and the GGA PBEsol, each self-consistent. A binding energy is the total energy with one core electron taken from one atom, less the ground state's, with the atoms held. The valence electrons relax about the hole. The hole is spherical and has no spin, and the other core electrons are frozen, so there are no multiplets, spin–orbit splittings, satellites or widths. The structures were relaxed beforehand in our DFT code's HSE06. The runs have the one k-point (¼, ¼, ¼). The electron leaves the cell, and the hole's periodic images are removed by this study's own solution of Komsa and Pasquarello's model, with the layers' calculated optical permittivities. That leaves a lone hole at its nearest interface, with the thick layer on each side going on for ever, and with any layer of under 8.5 Å between them as it is. No layer has free carriers. The defect has the lowest form that a search found near its site, from starts that were built by rule or proposed by learned potentials. It's named as it was built, and its bonds show what it became. Only a few of the added and near atoms have a hole. Most near ones were picked for a bond to an added atom or for the largest change of their potential in our DFT code, so they aren't typical. Each charge has the spin that a search for lower electronic states found in our DFT code, and keeps it with the hole. Of the charges that stayed at the defect, those given are up to three that HSE06 has lowest as the Fermi level crosses the gap of monoclinic HfO₂, with the one at its top, and the neutral one of a bare O vacancy. None under −4 was tried, and those over +4 only for some impurities and added protons. The defect's own images are removed by that model too, with static permittivities, and its cell is lined up with the clean stack at the far atoms. Each binding energy is calculated as a difference from the same line in a gas, and put on an absolute scale by the measured O 1s at 539.9 eV in H₂O (as given in Huang, J. Chem. Theory Comput., 20, 7990, 2024). A shift uses no measured value. The valence edge of monoclinic HfO₂ is its bulk's, at the layer's middle in the clean stack, in each functional's own bands, and a crystal's includes spin–orbit coupling. Its distance from this cell's last filled level is our DFT code's, with r²SCAN's for PBEsol. A measurement from the Fermi level is higher by that level's height over the edge. Against measurements, this study's HSE06 values (r²SCAN's at metals) were off on average by 0.32 eV (28.4%) in 55 shifts of atoms at interfaces or defects (with the right sign in 50 of the 51 of 0.3 eV or more), 0.33 eV (12.1%) in 16 shifts between layers (with the right sign in 16 of the 16 of 0.3 eV or more) and 0.42 eV (42% of a typical shift of 1 eV) in 38 lines counted from another element's or from a metal's Fermi level. Our marks are 25% with nine right signs in ten for each of the first two groups, and 0.5 eV for the third. By those, the first misses. Without GeO₂'s values, whose miss led us to change Ge's PAW file, the first group was 0.29 eV (26.6%) off, and the first misses. 49 more measured values have no calculated one. A measured peak's assignment to a bonding is itself often inferred, and some were measured on another shell, as Ga's and Ge's 3d. Of the shifts in the first two groups, O's 12 were 0.50 eV (32.1%) off. As a test of the frozen core, HSE06's shifts between gas molecules were set against all-electron ΔSCF in PySCF: O 1s was, on average over 15 shifts, 0.02 eV (1%) off. Each value is one atom's, in one small model, and atoms of one bonding differ by a few tenths of an eV in a glass. The core is frozen but for the hole."], "members": [{"member": "a vacancy of O (built at O52), 5.9 Å into the monoclinic HfO₂ from interface 1: O79, 2.3 Å from the defect's centre, with bonds to four Hf", "HSE06": 0.46, "r²SCAN": 0.45, "PBEsol": 0.41}, {"member": "a vacancy of O (built at O129), 1.5 Å into the monoclinic HfO₂ from interface 1: O105, 2.4 Å from the defect's centre, with bonds to four Hf", "HSE06": 0.52, "r²SCAN": 0.51, "PBEsol": 0.46}, {"member": "a vacancy of O (built at O191), 0.7 Å into the monoclinic HfO₂ from interface 1: O149, 2.3 Å from the defect's centre, with bonds to two Hf and one Si", "HSE06": 0.83, "r²SCAN": 0.81, "PBEsol": 0.75}], "agreement": {"margin": 0.1, "all methods": {"on_each_member's_sign": {"agree": 3, "disagree": 0}, "on_each_pair's_order": {"agree": 2, "disagree": 0, "too_close_to_tell": 1}}, "r²SCAN against HSE06": {"on_each_member's_sign": {"agree": 3, "disagree": 0}, "on_each_pair's_order": {"agree": 2, "disagree": 0, "too_close_to_tell": 1}, "mean_difference": -0.0133, "mean_absolute_difference_as_percent_of_the_mean_size": 2.2, "mean_absolute_difference_in_changes_between_members_as_percent_of_their_mean_size": 2.7}, "PBEsol against HSE06": {"on_each_member's_sign": {"agree": 3, "disagree": 0}, "on_each_pair's_order": {"agree": 2, "disagree": 0, "too_close_to_tell": 1}, "mean_difference": -0.0633, "mean_absolute_difference_as_percent_of_the_mean_size": 10.5, "mean_absolute_difference_in_changes_between_members_as_percent_of_their_mean_size": 8.1}}}, {"quantity": "the change that the defect makes in an atom's O 1s binding energy, in eV, with the defect in charge 0", "methods_and_checks": ["XPS binding energies by ΔSCF in VASP 6.6.1, with plane waves to 420 eV and PAW potentials, in the screened hybrid HSE06, the meta-GGA r²SCAN and the GGA PBEsol, each self-consistent. A binding energy is the total energy with one core electron taken from one atom, less the ground state's, with the atoms held. The valence electrons relax about the hole. The hole is spherical and has no spin, and the other core electrons are frozen, so there are no multiplets, spin–orbit splittings, satellites or widths. The structures were relaxed beforehand in our DFT code's HSE06. The runs have the one k-point (¼, ¼, ¼). The electron leaves the cell, and the hole's periodic images are removed by this study's own solution of Komsa and Pasquarello's model, with the layers' calculated optical permittivities. That leaves a lone hole at its nearest interface, with the thick layer on each side going on for ever, and with any layer of under 8.5 Å between them as it is. No layer has free carriers. The defect has the lowest form that a search found near its site, from starts that were built by rule or proposed by learned potentials. It's named as it was built, and its bonds show what it became. Only a few of the added and near atoms have a hole. Most near ones were picked for a bond to an added atom or for the largest change of their potential in our DFT code, so they aren't typical. Each charge has the spin that a search for lower electronic states found in our DFT code, and keeps it with the hole. Of the charges that stayed at the defect, those given are up to three that HSE06 has lowest as the Fermi level crosses the gap of monoclinic HfO₂, with the one at its top, and the neutral one of a bare O vacancy. None under −4 was tried, and those over +4 only for some impurities and added protons. The defect's own images are removed by that model too, with static permittivities, and its cell is lined up with the clean stack at the far atoms. Each binding energy is calculated as a difference from the same line in a gas, and put on an absolute scale by the measured O 1s at 539.9 eV in H₂O (as given in Huang, J. Chem. Theory Comput., 20, 7990, 2024). A shift uses no measured value. The valence edge of monoclinic HfO₂ is its bulk's, at the layer's middle in the clean stack, in each functional's own bands, and a crystal's includes spin–orbit coupling. Its distance from this cell's last filled level is our DFT code's, with r²SCAN's for PBEsol. A measurement from the Fermi level is higher by that level's height over the edge. Against measurements, this study's HSE06 values (r²SCAN's at metals) were off on average by 0.32 eV (28.4%) in 55 shifts of atoms at interfaces or defects (with the right sign in 50 of the 51 of 0.3 eV or more), 0.33 eV (12.1%) in 16 shifts between layers (with the right sign in 16 of the 16 of 0.3 eV or more) and 0.42 eV (42% of a typical shift of 1 eV) in 38 lines counted from another element's or from a metal's Fermi level. Our marks are 25% with nine right signs in ten for each of the first two groups, and 0.5 eV for the third. By those, the first misses. Without GeO₂'s values, whose miss led us to change Ge's PAW file, the first group was 0.29 eV (26.6%) off, and the first misses. 49 more measured values have no calculated one. A measured peak's assignment to a bonding is itself often inferred, and some were measured on another shell, as Ga's and Ge's 3d. Of the shifts in the first two groups, O's 12 were 0.50 eV (32.1%) off. As a test of the frozen core, HSE06's shifts between gas molecules were set against all-electron ΔSCF in PySCF: O 1s was, on average over 15 shifts, 0.02 eV (1%) off. Each value is one atom's, in one small model, and atoms of one bonding differ by a few tenths of an eV in a glass. The core is frozen but for the hole."], "members": [{"member": "a vacancy of O (built at O52), 5.9 Å into the monoclinic HfO₂ from interface 1: O79, 2.4 Å from the defect's centre, with bonds to four Hf", "HSE06": 0.1, "r²SCAN": 0.11, "PBEsol": 0.12}, {"member": "a vacancy of O (built at O97), 3.4 Å into the monoclinic HfO₂ from interface 1: O118, 2.5 Å from the defect's centre, with bonds to four Hf", "HSE06": 0.06, "r²SCAN": 0.07, "PBEsol": 0.08}, {"member": "a vacancy of O (built at O97), 3.4 Å into the monoclinic HfO₂ from interface 1: O191, 2.7 Å from the defect's centre, with bonds to two Hf", "HSE06": -0.04, "r²SCAN": -0.04, "PBEsol": -0.02}, {"member": "a vacancy of O (built at O114), 2.5 Å into the monoclinic HfO₂ from interface 1: O146, 5.2 Å from the defect's centre, with bonds to two Si", "HSE06": -0.05, "r²SCAN": -0.05, "PBEsol": -0.04}, {"member": "a vacancy of O (built at O114), 2.5 Å into the monoclinic HfO₂ from interface 1: O92, 2.4 Å from the defect's centre, with bonds to three Hf", "HSE06": 0.03, "r²SCAN": 0.03, "PBEsol": 0.03}, {"member": "a vacancy of O (built at O129), 1.5 Å into the monoclinic HfO₂ from interface 1: O105, 2.5 Å from the defect's centre, with bonds to four Hf", "HSE06": 0.04, "r²SCAN": 0.04, "PBEsol": 0.04}, {"member": "a vacancy of O (built at O191), 0.7 Å into the monoclinic HfO₂ from interface 1: O149, 2.4 Å from the defect's centre, with bonds to two Hf and one Si", "HSE06": 0.3, "r²SCAN": 0.3, "PBEsol": 0.29}, {"member": "a vacancy of O (built at O227), 0.2 Å into the monoclinic HfO₂ from interface 1: O145, 1.9 Å from the defect's centre, with bonds to two Hf and one Si", "HSE06": -0.16, "r²SCAN": -0.14, "PBEsol": -0.13}, {"member": "a vacancy of O (built at O227), 0.2 Å into the monoclinic HfO₂ from interface 1: O265, 3.4 Å from the defect's centre, with bonds to two Hf and one Si", "HSE06": 0.07, "r²SCAN": 0.06, "PBEsol": 0.05}, {"member": "a vacancy of O (built at O266), 0.6 Å into the amorphous SiO₂ from interface 1: O245, 4.5 Å from the defect's centre, with bonds to one Hf and one Si", "HSE06": -0.06, "r²SCAN": -0.05, "PBEsol": -0.06}, {"member": "a vacancy of O (built at O211), 2.0 Å into the amorphous SiO₂ from interface 1: O196, 5.3 Å from the defect's centre, with bonds to two Si", "HSE06": -0.13, "r²SCAN": -0.12, "PBEsol": -0.12}, {"member": "a vacancy of O (built at O218), 3.4 Å into the amorphous SiO₂ from interface 1: O197, 5.9 Å from the defect's centre, with bonds to two Si", "HSE06": 0.0, "r²SCAN": 0.0, "PBEsol": 0.0}, {"member": "a vacancy of O (built at O259), 4.9 Å into the amorphous SiO₂ from interface 1: O201, 2.6 Å from the defect's centre, with bonds to two Si", "HSE06": -0.23, "r²SCAN": -0.22, "PBEsol": -0.21}, {"member": "a vacancy of O (built at O257), 6.2 Å into the amorphous SiO₂ from interface 1: O150, 4.6 Å from the defect's centre, with bonds to two Si", "HSE06": -0.05, "r²SCAN": -0.05, "PBEsol": -0.05}], "agreement": {"margin": 0.1, "all methods": {"on_each_member's_sign": {"agree": 4, "disagree": 0, "too_close_to_tell": 10}, "on_each_pair's_order": {"agree": 43, "disagree": 0, "too_close_to_tell": 48}}, "r²SCAN against HSE06": {"on_each_member's_sign": {"agree": 4, "disagree": 0, "too_close_to_tell": 10}, "on_each_pair's_order": {"agree": 45, "disagree": 0, "too_close_to_tell": 46}, "mean_difference": 0.00429, "mean_absolute_difference_as_percent_of_the_mean_size": null, "mean_absolute_difference_in_changes_between_members_as_percent_of_their_mean_size": 5.6}, "PBEsol against HSE06": {"on_each_member's_sign": {"agree": 4, "disagree": 0, "too_close_to_tell": 10}, "on_each_pair's_order": {"agree": 44, "disagree": 0, "too_close_to_tell": 47}, "mean_difference": 0.00714, "mean_absolute_difference_as_percent_of_the_mean_size": null, "mean_absolute_difference_in_changes_between_members_as_percent_of_their_mean_size": 11.0}}}, {"quantity": "the change that the defect makes in an atom's O 1s binding energy, in eV, with the defect in charge −2", "methods_and_checks": ["XPS binding energies by ΔSCF in VASP 6.6.1, with plane waves to 420 eV and PAW potentials, in the screened hybrid HSE06, the meta-GGA r²SCAN and the GGA PBEsol, each self-consistent. A binding energy is the total energy with one core electron taken from one atom, less the ground state's, with the atoms held. The valence electrons relax about the hole. The hole is spherical and has no spin, and the other core electrons are frozen, so there are no multiplets, spin–orbit splittings, satellites or widths. The structures were relaxed beforehand in our DFT code's HSE06. The runs have the one k-point (¼, ¼, ¼). The electron leaves the cell, and the hole's periodic images are removed by this study's own solution of Komsa and Pasquarello's model, with the layers' calculated optical permittivities. That leaves a lone hole at its nearest interface, with the thick layer on each side going on for ever, and with any layer of under 8.5 Å between them as it is. No layer has free carriers. The defect has the lowest form that a search found near its site, from starts that were built by rule or proposed by learned potentials. It's named as it was built, and its bonds show what it became. Only a few of the added and near atoms have a hole. Most near ones were picked for a bond to an added atom or for the largest change of their potential in our DFT code, so they aren't typical. Each charge has the spin that a search for lower electronic states found in our DFT code, and keeps it with the hole. Of the charges that stayed at the defect, those given are up to three that HSE06 has lowest as the Fermi level crosses the gap of monoclinic HfO₂, with the one at its top, and the neutral one of a bare O vacancy. None under −4 was tried, and those over +4 only for some impurities and added protons. The defect's own images are removed by that model too, with static permittivities, and its cell is lined up with the clean stack at the far atoms. Each binding energy is calculated as a difference from the same line in a gas, and put on an absolute scale by the measured O 1s at 539.9 eV in H₂O (as given in Huang, J. Chem. Theory Comput., 20, 7990, 2024). A shift uses no measured value. The valence edge of monoclinic HfO₂ is its bulk's, at the layer's middle in the clean stack, in each functional's own bands, and a crystal's includes spin–orbit coupling. Its distance from this cell's last filled level is our DFT code's, with r²SCAN's for PBEsol. A measurement from the Fermi level is higher by that level's height over the edge. Against measurements, this study's HSE06 values (r²SCAN's at metals) were off on average by 0.32 eV (28.4%) in 55 shifts of atoms at interfaces or defects (with the right sign in 50 of the 51 of 0.3 eV or more), 0.33 eV (12.1%) in 16 shifts between layers (with the right sign in 16 of the 16 of 0.3 eV or more) and 0.42 eV (42% of a typical shift of 1 eV) in 38 lines counted from another element's or from a metal's Fermi level. Our marks are 25% with nine right signs in ten for each of the first two groups, and 0.5 eV for the third. By those, the first misses. Without GeO₂'s values, whose miss led us to change Ge's PAW file, the first group was 0.29 eV (26.6%) off, and the first misses. 49 more measured values have no calculated one. A measured peak's assignment to a bonding is itself often inferred, and some were measured on another shell, as Ga's and Ge's 3d. Of the shifts in the first two groups, O's 12 were 0.50 eV (32.1%) off. As a test of the frozen core, HSE06's shifts between gas molecules were set against all-electron ΔSCF in PySCF: O 1s was, on average over 15 shifts, 0.02 eV (1%) off. Each value is one atom's, in one small model, and atoms of one bonding differ by a few tenths of an eV in a glass. The core is frozen but for the hole."], "members": [{"member": "a vacancy of O (built at O52), 5.9 Å into the monoclinic HfO₂ from interface 1: O79, 2.6 Å from the defect's centre, with bonds to four Hf", "HSE06": -0.42, "r²SCAN": -0.35, "PBEsol": -0.27}, {"member": "a vacancy of O (built at O97), 3.4 Å into the monoclinic HfO₂ from interface 1: O118, 2.6 Å from the defect's centre, with bonds to four Hf", "HSE06": -0.57, "r²SCAN": -0.53, "PBEsol": -0.46}, {"member": "a vacancy of O (built at O97), 3.4 Å into the monoclinic HfO₂ from interface 1: O191, 3.4 Å from the defect's centre, with bonds to two Hf and one Si", "HSE06": -0.06, "r²SCAN": -0.05, "PBEsol": 0.06}, {"member": "a vacancy of O (built at O114), 2.5 Å into the monoclinic HfO₂ from interface 1: O146, 5.2 Å from the defect's centre, with bonds to two Si", "HSE06": -0.47, "r²SCAN": -0.45, "PBEsol": -0.42}, {"member": "a vacancy of O (built at O114), 2.5 Å into the monoclinic HfO₂ from interface 1: O92, 2.5 Å from the defect's centre, with bonds to three Hf", "HSE06": -0.7, "r²SCAN": -0.65, "PBEsol": -0.56}], "agreement": {"margin": 0.1, "all methods": {"on_each_member's_sign": {"agree": 4, "disagree": 0, "too_close_to_tell": 1}, "on_each_pair's_order": {"agree": 7, "disagree": 0, "too_close_to_tell": 3}}, "r²SCAN against HSE06": {"on_each_member's_sign": {"agree": 4, "disagree": 0, "too_close_to_tell": 1}, "on_each_pair's_order": {"agree": 8, "disagree": 0, "too_close_to_tell": 2}, "mean_difference": 0.038, "mean_absolute_difference_as_percent_of_the_mean_size": 8.6, "mean_absolute_difference_in_changes_between_members_as_percent_of_their_mean_size": 10.5}, "PBEsol against HSE06": {"on_each_member's_sign": {"agree": 4, "disagree": 0, "too_close_to_tell": 1}, "on_each_pair's_order": {"agree": 7, "disagree": 0, "too_close_to_tell": 3}, "mean_difference": 0.114, "mean_absolute_difference_as_percent_of_the_mean_size": 25.7, "mean_absolute_difference_in_changes_between_members_as_percent_of_their_mean_size": 16.1}}}, {"quantity": "the change that the defect makes in an atom's Hf 4f binding energy, in eV, with the defect in charge −1", "methods_and_checks": ["XPS binding energies by ΔSCF in VASP 6.6.1, with plane waves to 420 eV and PAW potentials, in the screened hybrid HSE06, the meta-GGA r²SCAN and the GGA PBEsol, each self-consistent. A binding energy is the total energy with one core electron taken from one atom, less the ground state's, with the atoms held. The valence electrons relax about the hole. The hole is spherical and has no spin, and the other core electrons are frozen, so there are no multiplets, spin–orbit splittings, satellites or widths. The structures were relaxed beforehand in our DFT code's HSE06. The runs have the one k-point (¼, ¼, ¼). The electron leaves the cell, and the hole's periodic images are removed by this study's own solution of Komsa and Pasquarello's model, with the layers' calculated optical permittivities. That leaves a lone hole at its nearest interface, with the thick layer on each side going on for ever, and with any layer of under 8.5 Å between them as it is. No layer has free carriers. The defect has the lowest form that a search found near its site, from starts that were built by rule or proposed by learned potentials. It's named as it was built, and its bonds show what it became. Only a few of the added and near atoms have a hole. Most near ones were picked for a bond to an added atom or for the largest change of their potential in our DFT code, so they aren't typical. Each charge has the spin that a search for lower electronic states found in our DFT code, and keeps it with the hole. Of the charges that stayed at the defect, those given are up to three that HSE06 has lowest as the Fermi level crosses the gap of monoclinic HfO₂, with the one at its top, and the neutral one of a bare O vacancy. None under −4 was tried, and those over +4 only for some impurities and added protons. The defect's own images are removed by that model too, with static permittivities, and its cell is lined up with the clean stack at the far atoms. Each binding energy is calculated as a difference from the same line in a gas. A shift uses no measured value. The valence edge of monoclinic HfO₂ is its bulk's, at the layer's middle in the clean stack, in each functional's own bands, and a crystal's includes spin–orbit coupling. Its distance from this cell's last filled level is our DFT code's, with r²SCAN's for PBEsol. A measurement from the Fermi level is higher by that level's height over the edge. Against measurements, this study's HSE06 values (r²SCAN's at metals) were off on average by 0.32 eV (28.4%) in 55 shifts of atoms at interfaces or defects (with the right sign in 50 of the 51 of 0.3 eV or more), 0.33 eV (12.1%) in 16 shifts between layers (with the right sign in 16 of the 16 of 0.3 eV or more) and 0.42 eV (42% of a typical shift of 1 eV) in 38 lines counted from another element's or from a metal's Fermi level. Our marks are 25% with nine right signs in ten for each of the first two groups, and 0.5 eV for the third. By those, the first misses. Without GeO₂'s values, whose miss led us to change Ge's PAW file, the first group was 0.29 eV (26.6%) off, and the first misses. 49 more measured values have no calculated one. A measured peak's assignment to a bonding is itself often inferred, and some were measured on another shell, as Ga's and Ge's 3d. As a test of the frozen core, HSE06's shifts between gas molecules were set against all-electron ΔSCF in PySCF: Hf 4f was, on average over 3 shifts, 0.29 eV (21%) too large. Each value is one atom's, in one small model, and atoms of one bonding differ by a few tenths of an eV in a glass. The core is frozen but for the hole."], "members": [{"member": "a vacancy of O (built at O114), 2.5 Å into the monoclinic HfO₂ from interface 1: Hf33, 2.1 Å from the defect's centre, with bonds to six O", "note": "In HSE06, r²SCAN and PBEsol the hole on Hf33 in charge −1 moves the unpaired electrons among the defect's atoms, which is counted in its screening, though sudden photoemission need not do that.", "HSE06": -1.69, "r²SCAN": -1.58, "PBEsol": -1.35}, {"member": "a vacancy of O (built at O114), 2.5 Å into the monoclinic HfO₂ from interface 1: Hf49, 1.9 Å from the defect's centre, with bonds to five O", "HSE06": -1.92, "r²SCAN": -1.79, "PBEsol": -1.48}, {"member": "a vacancy of O (built at O129), 1.5 Å into the monoclinic HfO₂ from interface 1: Hf43, 1.9 Å from the defect's centre, with bonds to six O and one Hf", "HSE06": -2.25, "r²SCAN": -2.11, "PBEsol": -1.68}, {"member": "a vacancy of O (built at O227), 0.2 Å into the monoclinic HfO₂ from interface 1: Hf41, 2.4 Å from the defect's centre, with bonds to six O", "HSE06": -1.54, "r²SCAN": -1.42, "PBEsol": -1.19}, {"member": "a vacancy of O (built at O266), 0.6 Å into the amorphous SiO₂ from interface 1: Hf50, 1.9 Å from the defect's centre, with bonds to six O and one Si", "HSE06": -2.07, "r²SCAN": -1.95, "PBEsol": -1.56}], "agreement": {"margin": 0.1, "all methods": {"on_each_member's_sign": {"agree": 5, "disagree": 0}, "on_each_pair's_order": {"agree": 9, "disagree": 0, "too_close_to_tell": 1}}, "r²SCAN against HSE06": {"on_each_member's_sign": {"agree": 5, "disagree": 0}, "on_each_pair's_order": {"agree": 10, "disagree": 0}, "mean_difference": 0.124, "mean_absolute_difference_as_percent_of_the_mean_size": 6.5, "mean_absolute_difference_in_changes_between_members_as_percent_of_their_mean_size": 3.9}, "PBEsol against HSE06": {"on_each_member's_sign": {"agree": 5, "disagree": 0}, "on_each_pair's_order": {"agree": 9, "disagree": 0, "too_close_to_tell": 1}, "mean_difference": 0.442, "mean_absolute_difference_as_percent_of_the_mean_size": 23.3, "mean_absolute_difference_in_changes_between_members_as_percent_of_their_mean_size": 34.4}}}, {"quantity": "the change that the defect makes in an atom's O 1s binding energy, in eV, with the defect in charge −1", "methods_and_checks": ["XPS binding energies by ΔSCF in VASP 6.6.1, with plane waves to 420 eV and PAW potentials, in the screened hybrid HSE06, the meta-GGA r²SCAN and the GGA PBEsol, each self-consistent. A binding energy is the total energy with one core electron taken from one atom, less the ground state's, with the atoms held. The valence electrons relax about the hole. The hole is spherical and has no spin, and the other core electrons are frozen, so there are no multiplets, spin–orbit splittings, satellites or widths. The structures were relaxed beforehand in our DFT code's HSE06. The runs have the one k-point (¼, ¼, ¼). The electron leaves the cell, and the hole's periodic images are removed by this study's own solution of Komsa and Pasquarello's model, with the layers' calculated optical permittivities. That leaves a lone hole at its nearest interface, with the thick layer on each side going on for ever, and with any layer of under 8.5 Å between them as it is. No layer has free carriers. The defect has the lowest form that a search found near its site, from starts that were built by rule or proposed by learned potentials. It's named as it was built, and its bonds show what it became. Only a few of the added and near atoms have a hole. Most near ones were picked for a bond to an added atom or for the largest change of their potential in our DFT code, so they aren't typical. Each charge has the spin that a search for lower electronic states found in our DFT code, and keeps it with the hole. Of the charges that stayed at the defect, those given are up to three that HSE06 has lowest as the Fermi level crosses the gap of monoclinic HfO₂, with the one at its top, and the neutral one of a bare O vacancy. None under −4 was tried, and those over +4 only for some impurities and added protons. The defect's own images are removed by that model too, with static permittivities, and its cell is lined up with the clean stack at the far atoms. Each binding energy is calculated as a difference from the same line in a gas, and put on an absolute scale by the measured O 1s at 539.9 eV in H₂O (as given in Huang, J. Chem. Theory Comput., 20, 7990, 2024). A shift uses no measured value. The valence edge of monoclinic HfO₂ is its bulk's, at the layer's middle in the clean stack, in each functional's own bands, and a crystal's includes spin–orbit coupling. Its distance from this cell's last filled level is our DFT code's, with r²SCAN's for PBEsol. A measurement from the Fermi level is higher by that level's height over the edge. Against measurements, this study's HSE06 values (r²SCAN's at metals) were off on average by 0.32 eV (28.4%) in 55 shifts of atoms at interfaces or defects (with the right sign in 50 of the 51 of 0.3 eV or more), 0.33 eV (12.1%) in 16 shifts between layers (with the right sign in 16 of the 16 of 0.3 eV or more) and 0.42 eV (42% of a typical shift of 1 eV) in 38 lines counted from another element's or from a metal's Fermi level. Our marks are 25% with nine right signs in ten for each of the first two groups, and 0.5 eV for the third. By those, the first misses. Without GeO₂'s values, whose miss led us to change Ge's PAW file, the first group was 0.29 eV (26.6%) off, and the first misses. 49 more measured values have no calculated one. A measured peak's assignment to a bonding is itself often inferred, and some were measured on another shell, as Ga's and Ge's 3d. Of the shifts in the first two groups, O's 12 were 0.50 eV (32.1%) off. As a test of the frozen core, HSE06's shifts between gas molecules were set against all-electron ΔSCF in PySCF: O 1s was, on average over 15 shifts, 0.02 eV (1%) off. Each value is one atom's, in one small model, and atoms of one bonding differ by a few tenths of an eV in a glass. The core is frozen but for the hole."], "members": [{"member": "a vacancy of O (built at O114), 2.5 Å into the monoclinic HfO₂ from interface 1: O146, 5.2 Å from the defect's centre, with bonds to two Si", "HSE06": -0.27, "r²SCAN": -0.26, "PBEsol": -0.24}, {"member": "a vacancy of O (built at O114), 2.5 Å into the monoclinic HfO₂ from interface 1: O92, 2.5 Å from the defect's centre, with bonds to three Hf", "HSE06": -0.34, "r²SCAN": -0.32, "PBEsol": -0.27}, {"member": "a vacancy of O (built at O129), 1.5 Å into the monoclinic HfO₂ from interface 1: O105, 2.6 Å from the defect's centre, with bonds to four Hf", "HSE06": -0.33, "r²SCAN": -0.32, "PBEsol": -0.3}, {"member": "a vacancy of O (built at O227), 0.2 Å into the monoclinic HfO₂ from interface 1: O145, 2.0 Å from the defect's centre, with bonds to two Hf and one Si", "HSE06": -0.81, "r²SCAN": -0.77, "PBEsol": -0.71}, {"member": "a vacancy of O (built at O227), 0.2 Å into the monoclinic HfO₂ from interface 1: O265, 3.3 Å from the defect's centre, with bonds to two Hf and one Si", "HSE06": -0.35, "r²SCAN": -0.34, "PBEsol": -0.3}, {"member": "a vacancy of O (built at O266), 0.6 Å into the amorphous SiO₂ from interface 1: O245, 4.6 Å from the defect's centre, with bonds to one Hf and one Si", "HSE06": -0.36, "r²SCAN": -0.34, "PBEsol": -0.32}], "agreement": {"margin": 0.1, "all methods": {"on_each_member's_sign": {"agree": 6, "disagree": 0}, "on_each_pair's_order": {"agree": 5, "disagree": 0, "too_close_to_tell": 10}}, "r²SCAN against HSE06": {"on_each_member's_sign": {"agree": 6, "disagree": 0}, "on_each_pair's_order": {"agree": 5, "disagree": 0, "too_close_to_tell": 10}, "mean_difference": 0.0183, "mean_absolute_difference_as_percent_of_the_mean_size": 4.5, "mean_absolute_difference_in_changes_between_members_as_percent_of_their_mean_size": 6.8}, "PBEsol against HSE06": {"on_each_member's_sign": {"agree": 6, "disagree": 0}, "on_each_pair's_order": {"agree": 5, "disagree": 0, "too_close_to_tell": 10}, "mean_difference": 0.0533, "mean_absolute_difference_as_percent_of_the_mean_size": 13.0, "mean_absolute_difference_in_changes_between_members_as_percent_of_their_mean_size": 17.1}}}, {"quantity": "the change that the defect makes in an atom's Si 2p binding energy, in eV, with the defect in charge 0", "methods_and_checks": ["XPS binding energies by ΔSCF in VASP 6.6.1, with plane waves to 420 eV and PAW potentials, in the screened hybrid HSE06, the meta-GGA r²SCAN and the GGA PBEsol, each self-consistent. A binding energy is the total energy with one core electron taken from one atom, less the ground state's, with the atoms held. The valence electrons relax about the hole. The hole is spherical and has no spin, and the other core electrons are frozen, so there are no multiplets, spin–orbit splittings, satellites or widths. The structures were relaxed beforehand in our DFT code's HSE06. The runs have the one k-point (¼, ¼, ¼). The electron leaves the cell, and the hole's periodic images are removed by this study's own solution of Komsa and Pasquarello's model, with the layers' calculated optical permittivities. That leaves a lone hole at its nearest interface, with the thick layer on each side going on for ever, and with any layer of under 8.5 Å between them as it is. No layer has free carriers. The defect has the lowest form that a search found near its site, from starts that were built by rule or proposed by learned potentials. It's named as it was built, and its bonds show what it became. Only a few of the added and near atoms have a hole. Most near ones were picked for a bond to an added atom or for the largest change of their potential in our DFT code, so they aren't typical. Each charge has the spin that a search for lower electronic states found in our DFT code, and keeps it with the hole. Of the charges that stayed at the defect, those given are up to three that HSE06 has lowest as the Fermi level crosses the gap of monoclinic HfO₂, with the one at its top, and the neutral one of a bare O vacancy. None under −4 was tried, and those over +4 only for some impurities and added protons. The defect's own images are removed by that model too, with static permittivities, and its cell is lined up with the clean stack at the far atoms. Each binding energy is calculated as a difference from the same line in a gas, and put on an absolute scale by the measured Si 2p at 107.3 eV in SiH₄ (as given in Ozaki, arXiv:1607.05544, 2016). A shift uses no measured value. The valence edge of monoclinic HfO₂ is its bulk's, at the layer's middle in the clean stack, in each functional's own bands, and a crystal's includes spin–orbit coupling. Its distance from this cell's last filled level is our DFT code's, with r²SCAN's for PBEsol. A measurement from the Fermi level is higher by that level's height over the edge. Against measurements, this study's HSE06 values (r²SCAN's at metals) were off on average by 0.32 eV (28.4%) in 55 shifts of atoms at interfaces or defects (with the right sign in 50 of the 51 of 0.3 eV or more), 0.33 eV (12.1%) in 16 shifts between layers (with the right sign in 16 of the 16 of 0.3 eV or more) and 0.42 eV (42% of a typical shift of 1 eV) in 38 lines counted from another element's or from a metal's Fermi level. Our marks are 25% with nine right signs in ten for each of the first two groups, and 0.5 eV for the third. By those, the first misses. Without GeO₂'s values, whose miss led us to change Ge's PAW file, the first group was 0.29 eV (26.6%) off, and the first misses. 49 more measured values have no calculated one. A measured peak's assignment to a bonding is itself often inferred, and some were measured on another shell, as Ga's and Ge's 3d. Of the shifts in the first two groups, Si's 36 were 0.20 eV (10.8%) off. As a test of the frozen core, HSE06's shifts between gas molecules were set against all-electron ΔSCF in PySCF: Si 2p was, on average over 5 shifts, 0.26 eV (12%) too large. Each value is one atom's, in one small model, and atoms of one bonding differ by a few tenths of an eV in a glass. The core is frozen but for the hole."], "members": [{"member": "a vacancy of O (built at O227), 0.2 Å into the monoclinic HfO₂ from interface 1: Si152, 1.4 Å from the defect's centre, with bonds to three O and one Hf", "HSE06": -1.4, "r²SCAN": -1.43, "PBEsol": -1.25}, {"member": "a vacancy of O (built at O266), 0.6 Å into the amorphous SiO₂ from interface 1: Si166, 1.3 Å from the defect's centre, with bonds to three O and one Hf", "HSE06": -1.15, "r²SCAN": -1.21, "PBEsol": -1.06}, {"member": "a vacancy of O (built at O211), 2.0 Å into the amorphous SiO₂ from interface 1: Si161, 1.4 Å from the defect's centre, with bonds to three O and one Si", "HSE06": -1.01, "r²SCAN": -1.05, "PBEsol": -0.95}, {"member": "a vacancy of O (built at O211), 2.0 Å into the amorphous SiO₂ from interface 1: Si163, 1.6 Å from the defect's centre, with bonds to three O and one Si", "HSE06": -1.08, "r²SCAN": -1.12, "PBEsol": -1.01}, {"member": "a vacancy of O (built at O218), 3.4 Å into the amorphous SiO₂ from interface 1: Si151, 1.4 Å from the defect's centre, with bonds to three O and one Si", "HSE06": -0.65, "r²SCAN": -0.71, "PBEsol": -0.61}, {"member": "a vacancy of O (built at O218), 3.4 Å into the amorphous SiO₂ from interface 1: Si186, 1.3 Å from the defect's centre, with bonds to three O and one Si", "HSE06": -0.62, "r²SCAN": -0.67, "PBEsol": -0.58}, {"member": "a vacancy of O (built at O259), 4.9 Å into the amorphous SiO₂ from interface 1: Si153, 1.4 Å from the defect's centre, with bonds to three O and one Si", "HSE06": -0.63, "r²SCAN": -0.68, "PBEsol": -0.58}, {"member": "a vacancy of O (built at O259), 4.9 Å into the amorphous SiO₂ from interface 1: Si167, 1.3 Å from the defect's centre, with bonds to three O and one Si", "HSE06": -0.52, "r²SCAN": -0.58, "PBEsol": -0.48}, {"member": "a vacancy of O (built at O257), 6.2 Å into the amorphous SiO₂ from interface 1: Si165, 1.3 Å from the defect's centre, with bonds to three O and one Si", "HSE06": -0.66, "r²SCAN": -0.71, "PBEsol": -0.62}, {"member": "a vacancy of O (built at O257), 6.2 Å into the amorphous SiO₂ from interface 1: Si176, 1.4 Å from the defect's centre, with bonds to three O and one Si", "HSE06": -0.74, "r²SCAN": -0.79, "PBEsol": -0.69}], "agreement": {"margin": 0.1, "all methods": {"on_each_member's_sign": {"agree": 10, "disagree": 0}, "on_each_pair's_order": {"agree": 33, "disagree": 0, "too_close_to_tell": 12}}, "r²SCAN against HSE06": {"on_each_member's_sign": {"agree": 10, "disagree": 0}, "on_each_pair's_order": {"agree": 33, "disagree": 0, "too_close_to_tell": 12}, "mean_difference": -0.049, "mean_absolute_difference_as_percent_of_the_mean_size": 5.8, "mean_absolute_difference_in_changes_between_members_as_percent_of_their_mean_size": 3.4}, "PBEsol against HSE06": {"on_each_member's_sign": {"agree": 10, "disagree": 0}, "on_each_pair's_order": {"agree": 33, "disagree": 0, "too_close_to_tell": 12}, "mean_difference": 0.063, "mean_absolute_difference_as_percent_of_the_mean_size": 7.4, "mean_absolute_difference_in_changes_between_members_as_percent_of_their_mean_size": 10.3}}}, {"quantity": "the change that the defect makes in an atom's Si 2p binding energy, in eV, with the defect in charge −1", "methods_and_checks": ["XPS binding energies by ΔSCF in VASP 6.6.1, with plane waves to 420 eV and PAW potentials, in the screened hybrid HSE06, the meta-GGA r²SCAN and the GGA PBEsol, each self-consistent. A binding energy is the total energy with one core electron taken from one atom, less the ground state's, with the atoms held. The valence electrons relax about the hole. The hole is spherical and has no spin, and the other core electrons are frozen, so there are no multiplets, spin–orbit splittings, satellites or widths. The structures were relaxed beforehand in our DFT code's HSE06. The runs have the one k-point (¼, ¼, ¼). The electron leaves the cell, and the hole's periodic images are removed by this study's own solution of Komsa and Pasquarello's model, with the layers' calculated optical permittivities. That leaves a lone hole at its nearest interface, with the thick layer on each side going on for ever, and with any layer of under 8.5 Å between them as it is. No layer has free carriers. The defect has the lowest form that a search found near its site, from starts that were built by rule or proposed by learned potentials. It's named as it was built, and its bonds show what it became. Only a few of the added and near atoms have a hole. Most near ones were picked for a bond to an added atom or for the largest change of their potential in our DFT code, so they aren't typical. Each charge has the spin that a search for lower electronic states found in our DFT code, and keeps it with the hole. Of the charges that stayed at the defect, those given are up to three that HSE06 has lowest as the Fermi level crosses the gap of monoclinic HfO₂, with the one at its top, and the neutral one of a bare O vacancy. None under −4 was tried, and those over +4 only for some impurities and added protons. The defect's own images are removed by that model too, with static permittivities, and its cell is lined up with the clean stack at the far atoms. Each binding energy is calculated as a difference from the same line in a gas, and put on an absolute scale by the measured Si 2p at 107.3 eV in SiH₄ (as given in Ozaki, arXiv:1607.05544, 2016). A shift uses no measured value. The valence edge of monoclinic HfO₂ is its bulk's, at the layer's middle in the clean stack, in each functional's own bands, and a crystal's includes spin–orbit coupling. Its distance from this cell's last filled level is our DFT code's, with r²SCAN's for PBEsol. A measurement from the Fermi level is higher by that level's height over the edge. Against measurements, this study's HSE06 values (r²SCAN's at metals) were off on average by 0.32 eV (28.4%) in 55 shifts of atoms at interfaces or defects (with the right sign in 50 of the 51 of 0.3 eV or more), 0.33 eV (12.1%) in 16 shifts between layers (with the right sign in 16 of the 16 of 0.3 eV or more) and 0.42 eV (42% of a typical shift of 1 eV) in 38 lines counted from another element's or from a metal's Fermi level. Our marks are 25% with nine right signs in ten for each of the first two groups, and 0.5 eV for the third. By those, the first misses. Without GeO₂'s values, whose miss led us to change Ge's PAW file, the first group was 0.29 eV (26.6%) off, and the first misses. 49 more measured values have no calculated one. A measured peak's assignment to a bonding is itself often inferred, and some were measured on another shell, as Ga's and Ge's 3d. Of the shifts in the first two groups, Si's 36 were 0.20 eV (10.8%) off. As a test of the frozen core, HSE06's shifts between gas molecules were set against all-electron ΔSCF in PySCF: Si 2p was, on average over 5 shifts, 0.26 eV (12%) too large. Each value is one atom's, in one small model, and atoms of one bonding differ by a few tenths of an eV in a glass. The core is frozen but for the hole."], "members": [{"member": "a vacancy of O (built at O227), 0.2 Å into the monoclinic HfO₂ from interface 1: Si152, 1.4 Å from the defect's centre, with bonds to three O and one Hf", "HSE06": -2.07, "r²SCAN": -2.1, "PBEsol": -1.88}, {"member": "a vacancy of O (built at O266), 0.6 Å into the amorphous SiO₂ from interface 1: Si166, 1.4 Å from the defect's centre, with bonds to three O and one Hf", "HSE06": -1.71, "r²SCAN": -1.75, "PBEsol": -1.53}], "agreement": {"margin": 0.1, "all methods": {"on_each_member's_sign": {"agree": 2, "disagree": 0}, "on_each_pair's_order": {"agree": 1, "disagree": 0}}, "r²SCAN against HSE06": {"on_each_member's_sign": {"agree": 2, "disagree": 0}, "on_each_pair's_order": {"agree": 1, "disagree": 0}, "mean_difference": -0.035, "mean_absolute_difference_as_percent_of_the_mean_size": 1.9, "mean_absolute_difference_in_changes_between_members_as_percent_of_their_mean_size": 2.8}, "PBEsol against HSE06": {"on_each_member's_sign": {"agree": 2, "disagree": 0}, "on_each_pair's_order": {"agree": 1, "disagree": 0}, "mean_difference": 0.185, "mean_absolute_difference_as_percent_of_the_mean_size": 9.8, "mean_absolute_difference_in_changes_between_members_as_percent_of_their_mean_size": 2.8}}}, {"quantity": "the change that the defect makes in an atom's Si 2p binding energy, in eV, with the defect in charge +2", "methods_and_checks": ["XPS binding energies by ΔSCF in VASP 6.6.1, with plane waves to 420 eV and PAW potentials, in the screened hybrid HSE06, the meta-GGA r²SCAN and the GGA PBEsol, each self-consistent. A binding energy is the total energy with one core electron taken from one atom, less the ground state's, with the atoms held. The valence electrons relax about the hole. The hole is spherical and has no spin, and the other core electrons are frozen, so there are no multiplets, spin–orbit splittings, satellites or widths. The structures were relaxed beforehand in our DFT code's HSE06. The runs have the one k-point (¼, ¼, ¼). The electron leaves the cell, and the hole's periodic images are removed by this study's own solution of Komsa and Pasquarello's model, with the layers' calculated optical permittivities. That leaves a lone hole at its nearest interface, with the thick layer on each side going on for ever, and with any layer of under 8.5 Å between them as it is. No layer has free carriers. The defect has the lowest form that a search found near its site, from starts that were built by rule or proposed by learned potentials. It's named as it was built, and its bonds show what it became. Only a few of the added and near atoms have a hole. Most near ones were picked for a bond to an added atom or for the largest change of their potential in our DFT code, so they aren't typical. Each charge has the spin that a search for lower electronic states found in our DFT code, and keeps it with the hole. Of the charges that stayed at the defect, those given are up to three that HSE06 has lowest as the Fermi level crosses the gap of monoclinic HfO₂, with the one at its top, and the neutral one of a bare O vacancy. None under −4 was tried, and those over +4 only for some impurities and added protons. The defect's own images are removed by that model too, with static permittivities, and its cell is lined up with the clean stack at the far atoms. Each binding energy is calculated as a difference from the same line in a gas, and put on an absolute scale by the measured Si 2p at 107.3 eV in SiH₄ (as given in Ozaki, arXiv:1607.05544, 2016). A shift uses no measured value. The valence edge of monoclinic HfO₂ is its bulk's, at the layer's middle in the clean stack, in each functional's own bands, and a crystal's includes spin–orbit coupling. Its distance from this cell's last filled level is our DFT code's, with r²SCAN's for PBEsol. A measurement from the Fermi level is higher by that level's height over the edge. Against measurements, this study's HSE06 values (r²SCAN's at metals) were off on average by 0.32 eV (28.4%) in 55 shifts of atoms at interfaces or defects (with the right sign in 50 of the 51 of 0.3 eV or more), 0.33 eV (12.1%) in 16 shifts between layers (with the right sign in 16 of the 16 of 0.3 eV or more) and 0.42 eV (42% of a typical shift of 1 eV) in 38 lines counted from another element's or from a metal's Fermi level. Our marks are 25% with nine right signs in ten for each of the first two groups, and 0.5 eV for the third. By those, the first misses. Without GeO₂'s values, whose miss led us to change Ge's PAW file, the first group was 0.29 eV (26.6%) off, and the first misses. 49 more measured values have no calculated one. A measured peak's assignment to a bonding is itself often inferred, and some were measured on another shell, as Ga's and Ge's 3d. Of the shifts in the first two groups, Si's 36 were 0.20 eV (10.8%) off. As a test of the frozen core, HSE06's shifts between gas molecules were set against all-electron ΔSCF in PySCF: Si 2p was, on average over 5 shifts, 0.26 eV (12%) too large. Each value is one atom's, in one small model, and atoms of one bonding differ by a few tenths of an eV in a glass. The core is frozen but for the hole."], "members": [{"member": "a vacancy of O (built at O227), 0.2 Å into the monoclinic HfO₂ from interface 1: Si152, 1.5 Å from the defect's centre, with bonds to four O", "note": "With the defect in charge +2, the defect has rebonded, and left the site at which it was built; O265 lies 2.1 Å from its own site in the clean stack; O145 lies 3.0 Å from its own site in the clean stack; 7 bonds beyond the defect's own atoms have formed or broken, so the changes include a rearrangement of the stack; in a cell of twice the area, where it may have relaxed to another form, the potential at these atoms differs by up to 0.31 eV in our DFT code's HSE06. Going by the potential at this atom in our DFT code's HSE06, a cell of twice the area would add -0.15 eV to its line.", "HSE06": 0.52, "r²SCAN": 0.52, "PBEsol": 0.48}, {"member": "a vacancy of O (built at O266), 0.6 Å into the amorphous SiO₂ from interface 1: Si166, 2.6 Å from the defect's centre, with bonds to four O", "HSE06": 1.47, "r²SCAN": 1.42, "PBEsol": 1.34}, {"member": "a vacancy of O (built at O211), 2.0 Å into the amorphous SiO₂ from interface 1: Si161, 2.6 Å from the defect's centre, with bonds to five O", "note": "With the defect in charge +2, Si163 lies 1.6 Å from its own site in the clean stack.", "HSE06": 0.63, "r²SCAN": 0.61, "PBEsol": 0.54}, {"member": "a vacancy of O (built at O211), 2.0 Å into the amorphous SiO₂ from interface 1: Si163, 3.1 Å from the defect's centre, with bonds to four O", "note": "With the defect in charge +2, Si163 lies 1.6 Å from its own site in the clean stack.", "HSE06": 1.94, "r²SCAN": 1.89, "PBEsol": 1.79}, {"member": "a vacancy of O (built at O218), 3.4 Å into the amorphous SiO₂ from interface 1: Si151, 3.5 Å from the defect's centre, with bonds to four O", "note": "With the defect in charge +2, Si151 lies 1.9 Å from its own site in the clean stack.", "HSE06": 1.1, "r²SCAN": 1.06}, {"member": "a vacancy of O (built at O218), 3.4 Å into the amorphous SiO₂ from interface 1: Si186, 2.6 Å from the defect's centre, with bonds to three O", "note": "With the defect in charge +2, Si151 lies 1.9 Å from its own site in the clean stack.", "HSE06": 2.62}, {"member": "a vacancy of O (built at O257), 6.2 Å into the amorphous SiO₂ from interface 1: Si165, 2.3 Å from the defect's centre, with bonds to four O", "note": "With the defect in charge +2, 4 bonds beyond the defect's own atoms have formed or broken, so the changes include a rearrangement of the stack.", "HSE06": 0.93, "r²SCAN": 0.92, "PBEsol": 0.89}, {"member": "a vacancy of O (built at O257), 6.2 Å into the amorphous SiO₂ from interface 1: Si176, 2.3 Å from the defect's centre, with bonds to four O", "note": "With the defect in charge +2, 4 bonds beyond the defect's own atoms have formed or broken, so the changes include a rearrangement of the stack.", "HSE06": 2.2, "r²SCAN": 2.16, "PBEsol": 2.09}]}]}